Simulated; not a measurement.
{"formula": "Ag2PbOsCl8", "space_group": "P2/m", "property": "orbital make-up of the electronic states", "method": {"name": "r²SCAN+rVV10, with Löwdin's projections of the states", "program": "our DFT code", "known_error": "In our tests on 61 crystals, our DFT code and VASP agreed within 0.05 eV on a centre and 1 point on a share nine times in ten, but another choice of orbitals often changes a share by 10 to 60% of itself, and typically moves a centre by 0.1 eV, or by 0.3 for an early metal's d and 0.7 for a metal's p."}, "notes": ["Our DFT code projects the states on free atoms' orbitals, made orthogonal by Löwdin's method, and our own script averages over energy, so counts and shares are approximate.", "A shell's centre is the mean energy of the middle 80% of its filled states, over all its element's atoms, and its marks are the means around their 10% and 90% points. Its count includes its share of the bonds, so a formally empty shell has one too.", "Energies are from the Fermi level, and states are counted down to −12 eV, or −17 for Pb 6s, Pb 6p and Cl 3p. A shell may have gaps between its marks, so its centre is a mean and needn't be a level. Weight in a distant band can pull a mark far out, and the centre too.", "Densities of states are of both spins, and are converged to about 5%, except beside narrow peaks and in dips. Those at the Fermi level are averaged over about 0.1 eV, so beside a steep edge they take in its tail.", "The rest of the states lies in shells that aren't named, such as most elements' outer s, or in no orbital, as between the atoms. Most metals' empty p shells aren't projected on, so their neighbours' counts and shares take in part of that weight.", "These states are calculated without spin–orbit coupling, which would split Os 5d and Pb 6p.", "The remaining notes are on the crystal's structure and ground state.", "Without a U, r²SCAN+rVV10 can turn an insulating oxide or halide with moments into a metal.", "The magnetic orders were compared without spin–orbit coupling, which is strong on Os, and can change which is lowest.", "r²SCAN+rVV10 can give a metal moments that are too large, or that the real one lacks, and can choose the wrong order."], "structure": {"cell": {"a": 5.824, "b": 8.133, "c": 6.61, "beta": 111.2}, "sites": [["Ag", "2i", 0, 0.2388, 0], ["Pb", "1c", 0, 0, 0.5], ["Os", "1f", 0, 0.5, 0.5], ["Cl", "2m", 0.2832, 0, 0.2242], ["Cl", "2n", 0.2116, 0.5, 0.2636], ["Cl", "4o", 0.2615, 0.2959, 0.7134]], "relaxed_in": "r²SCAN+rVV10", "starting_structure": "a calculated one from the Alexandria database"}, "values": {"filled_shells": {"Ag 4d": {"electrons_per_atom": 9.9, "centre_eV": -2.48, "lower_mark_eV": -4.0, "upper_mark_eV": -1.1}, "Pb 6s": {"electrons_per_atom": 2.0, "centre_eV": -7.4, "lower_mark_eV": -8.8, "upper_mark_eV": -2.0}, "Pb 6p": {"electrons_per_atom": 1.2, "centre_eV": null, "lower_mark_eV": null, "upper_mark_eV": -2.3}, "Os 5d": {"electrons_per_atom": 6.2, "centre_eV": -3.44, "lower_mark_eV": -5.9, "upper_mark_eV": -0.4}, "Cl 3p": {"electrons_per_atom": 5.4, "centre_eV": -3.6, "lower_mark_eV": -5.7, "upper_mark_eV": -1.4}}, "states_at_the_fermi_level_per_eV_per_atom": 0.24, "mean_states_per_eV_per_atom_in_ranges_from_the_fermi_level": {"−1.5 to 0 eV": 0.65, "−0.3 to 0 eV": 0.26, "0 to 0.3 eV": 0.35, "0 to 1.5 eV": 0.11}, "shares_at_the_fermi_level_percent": {"Os 5d": 58, "Cl 3p": 31, "Ag 4d": 6, "Pb 6s": 1, "Pb 6p": 1, "the rest": 3}, "states_at_the_fermi_level_per_eV_per_atom_of_its_element": {"Ag 4d": 0.083, "Pb 6s": 0.031, "Pb 6p": 0.029, "Os 5d": 1.68, "Cl 3p": 0.11}}, "ground_state": {"method": "r²SCAN+rVV10", "program": "our DFT code", "energy_above_hull_meV_per_atom": 46, "magnetic_order": "antiferromagnetic"}, "notes_on_the_results": {"notes": ["Part of Pb 6p lies far down, among the s bands, which pull its lower mark down to −15.8 eV, and can pull its centre too, which comes out at −5.80 eV, so neither is given as a value.", "Within 1.5 eV of the Fermi level the density of states, per eV and atom and averaged over about 0.1 eV, is highest (1.10) at −1.45 eV. It stays above half of that from −1.68 to −0.58 eV, which reaches beyond those 1.5 eV. Within 1.5 eV of the Fermi level it is lowest (0.000) at +1.20 eV.", "The remaining notes are on the crystal's structure and ground state.", "The crystal's relaxation began in space group P-1 with 12 atoms in the primitive cell, and ended within 0.03 Å of the higher symmetry of space group P2/m.", "Spin–orbit coupling takes the ground state's density of states at the Fermi level from 0.24 to 0.33 per eV per atom."]}, "run_times": {"this_property": ["Our DFT code, r²SCAN+rVV10 single point with density of states (24 atoms, 120 k-points, 480-point k-mesh for the density of states, spin-polarised): 1.9 min on 16 vCPUs (AMD EPYC)."]}}